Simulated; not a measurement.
{"film": "amorphous In–Zn oxide (In:Zn = 5:1)", "defect": "a proton", "series": "Protons in whole cells of amorphous In–Ga–Zn oxides, from film to film", "method": "Plane-wave PAW DFT in our DFT code, at the one k-point (¼, ¼, ¼) and at the film's own fixed lattice. r²SCAN found the structures, with the middle of a smooth cutoff at 330 eV in the searches and then at 540 eV. HSE06, DD-PBE0 and HISS are single points at those structures, at 510 eV. DD-PBE0 has 1/ε∞ = 0.244 of exact exchange, by the film's calculated ε∞, and HISS is a double range-separated hybrid. An even number of electrons was relaxed without spin, and then tested for a lower magnetic state in r²SCAN, but not in the hybrids. \"HSE06, relaxed\" has each structure converged again in HSE06. The search alone was at the k-point (½, ½, ½). A site is named by the metals about its O in the perfect film. The proton was relaxed from three starts on every O, and from more on the lower ones, with no anneal of the film. The hydride was relaxed in holes throughout the cell, and again about the lowest. A minimum or a hop wasn't kept if its atoms that move over 0.5 Å are 20 or more, and form a chain across the cell, and so join their own images. A glass can relax for good when it's disturbed. So at low or limiting minima the defect was undone and the film relaxed, and any gain of over 0.05 eV was added back there, and at each minimum that is nearer to that film than to the first. That test can miss a gain, so a low site may still owe some of its depth to one. It can also find a gain that a form hadn't taken, which puts that form too high. At −1, H was also searched throughout the cell as a hydroxyl beside two electrons that metals trap, mostly by drawing two metals together as the O between them made way. That search was at (¼, ¼, ¼), and passed over any form whose undoing left the glass itself lower. Each such form has its own correction for images. It had no hops, so how fast it arises is unknown. Hops between those minima were then tried in rounds, the likeliest to carry the flow first, by nudged elastic bands or from guessed saddles, and each saddle was converged and relaxed down both sides. It gets the lesser of their gains, and lies no lower than either. A converged elastic band also joins its own ends, at its top, and a low one that failed to was run longer, with twice the images. A band can step over a narrow saddle or a gain, or pass through a minimum or a hop that spans the cell, and so may join its ends too low. The search paired only minima whose O lie within 3.5 Å in the perfect film, and tried at most two hops between two O. But the film can shift two O together, so a last stage also allowed pairs whose O lie further apart, and any hop that was guessed to be low. It tried those that were likely to lower the way across, in up to six rounds. The long-range barrier is the top of the lowest way that was found from a site to its own periodic image, over the cell's lowest site, without the zero-point energy. The diffusivity D is that of one defect in equilibrium on the whole periodic network, as the mean of three axes. The search aims at the lowest way in any direction, so D is often that of one channel, which repeats from cell to cell. Rates are from harmonic transition-state theory with quantum modes and no thermal expansion, times Skodje and Truhlar's tunnelling factor for a parabolic barrier. A prefactor is one saddle's rate divided by exp(−barrier/kT), so it includes the zero-point energy, which the barrier leaves out. Every method's rate has r²SCAN's prefactor, in which any other mode within 15 cm⁻¹ of zero counts as 15. The modes are the whole cell's, at the search's settings. A site's share of the time includes its vibrations' free energy, and a rate from the lowest site counts only for that site's share. Only the sites and saddles that matter most were converged at 540 eV, and have their own hybrids and modes. The rest keep the search's energies, moved as those moved on average, though a hybrid can reorder them by a few tenths of an eV. A linear fit of ours, of the hybrids' energies to interatomic distances, then picked any further minima of charge +1 that a hybrid might put under the lowest, and up to three of those were converged too. One was passed over if it lay in another relaxed film, or if its own or a neighbour's undoing showed a gain in r²SCAN, or by that fit one of over half its depth in a hybrid. No value is the fit's. It also picked saddles to converge, where their assumed heights made a hybrid's way across seem too low or too high. A step's free energy is never taken as lower than that of either end. Where unconverged minima more than halved D in that way, the weightiest were converged too. A missed hop would make D too low, and a missed deeper site too high. A real film also has rarer and deeper sites than one cell, and other defects that trap, so fewer defects should move more slowly there. A formation energy has the Fermi level at the same method's conduction edge, with the atoms at rest, counts O from ½O₂ and H from ½H₂, and has Kumagai and Oba's correction for a charge's images, as the mean over the cell's converged structures at that charge. The level is the Fermi level at which the lowest forms that were found at the two charges tie, wherever they lie in the cell. It's counted from that edge, so one in the gap is negative. D at the edge is for the Fermi level at the conduction edge, if the proton freely becomes the cell's lowest hydride or, where that was searched, its lowest hydroxyl beside two trapped electrons, which are assumed not to move. It counts H's own three modes in each. A hydride can in fact hop, which may raise it by several decades where the (+1/−1) level is in the gap, while a lower form at −1 would lower it. In, Ga and Zn count as bonded to O within 2.65, 2.35 and 2.5 Å, and to H within 2.45, 2.2 and 2.25. A bond to O is broken or made if it passes that by 0.15 Å on both sides.", "film's_making": "The film is modelled by 7 cubic, periodic and stoichiometric cells of 174 atoms, with no surface and no hydrogen of their own. A learned potential cooled each from a melt, at 30 K/ps from 1,900 to 700 K, at no pressure. Most compositions were cooled more slowly, but those like this one then tend to crystallise. 1 more of this film's cells was dropped for beginning to crystallise. r²SCAN relaxed the cells to zero pressure, though a cube keeps a shear stress of about 1 GPa, and aged them: it put a vacancy (neutral, and +2) or a proton at each O, or a hydride beside each metal atom, relaxed, undid that and relaxed again, and kept any form that was over 0.04 eV lower with no O–O or metal–metal bond. A wider search can still find lower ones. A sputtered or ALD film isn't made so, and its structure may differ.", "known_errors": "In six cells of different compositions, r²SCAN's search went on with more starts at every O and about 70% more hops, but within its limits on which minima it pairs. That moved the barrier by at most 0.04 eV (3%), and D at 300 °C by at most 0.4 of a decade. An anneal by a learned potential, of 32 ps at up to 900 K, then led to a deeper site in two, by 0.12 and 0.18 eV (9 and 15% of the barrier, and about a decade in D), or in all six, by up to 0.5, if changes that span the cell count. In 14 cells the lowest site and the two weightiest saddles were converged again in a cell eight times as large, in r²SCAN at the lower cutoff and with no new search. The heights of 27 saddles moved by 0.12 eV (root mean square; 9% of the mean barrier), and by up to 0.3, while 1 didn't converge. None of those cells was of lowered density. Some of a site's depth in a hybrid may be a gain of the film's that r²SCAN lacks. The remaining tests were of single hops in such films. At the full cutoff and with opposite finite differences, 12 hops' r²SCAN prefactors moved by 0.08 of a decade (root mean square; 20%), but the harmonic approximation itself wasn't tested. At the same structures, 31 r²SCAN barriers differed in VASP by 0.05 eV (root mean square; 6%). Against the RPA at the same structures, 36 barriers of defects with H were on average 12% lower in r²SCAN, and 7 to 8% in HSE06 and DD-PBE0, while HISS's scattered by 12%. For 24 of bare vacancies, the root mean square difference was 5% in HSE06 and DD-PBE0, 10% in r²SCAN and 14% in HISS.", "lab_check": "For H⁺ in crystalline In₂O₃, HSE06's diffusivity at 450 °C was 6 times the measured one, within our bar of 30 times, but its activation energy was 44% (0.21 eV) too high, which misses our bar of 25%. In amorphous InGaZnO₄, HSE06's diffusivity (a geometric mean of eight cells) was off from four measured ones by a factor of 12 (from the logarithms' root mean square), within the bar of 30, being about 12 times too low at 100 °C and 19 times too high at 400. Its activation energy was 54% (0.44 eV) over the slope through those four, which misses the bar of 25%, and the other methods' were 46 to 68% over. The search was widened after the first comparison, in which HSE06 had a factor of 14 and 61%. The four are from one study, by way of a later paper's figure, of films rich in H whose ratio we took to be 1:1:1, and don't lie on one line: deuterium's slope up to 200 °C is 0.89 eV, and H's from 300 °C is 1.29. In crystalline ZnO, where we set no bar as measured slopes disagree, HSE06's diffusivity at 300 °C was about 85 times two measured ones, which traps may lower. Models of films' anneals and transistors' drift that were built on like calculations have missed their tests against measurements.", "cell": {"name": "cell 5", "atoms": "In60 Zn12 O102", "side_Å": 13.24, "film's_density_g/cm³": 6.63, "defects_per_cm³": "4e+20"}, "search": "456 relaxations and 378 tried hops (18 of them in the last stage) gave 317 minima and 299 saddles that were kept. Of those, 4 sites and 15 tops were converged at 540 eV and kept, which in r²SCAN at 300 °C have 99% of the defect's time and 61% of the resistance. The main ones are given.", "lowest_sites": [{"site": "O 153 (In3)", "hydrogen": [{"nearest_O_Å": 0.996, "next_O_Å": 1.68, "between_those_O_Å": 2.63, "nearest_O's_metals": "In at 2.30 Å (6 O), In at 2.30 Å (6 O), In at 2.33 Å (6 O)", "Bader_charge_e": 0.62}], "film's_change": {"furthest_move": "O by 0.42 Å"}, "over_the_lowest_eV": {"r²SCAN": 0.0, "HSE06": 0.0, "DD-PBE0": 0.0, "HISS": 0.0, "HSE06, relaxed": 0.0}, "share_of_the_defect's_time_in_r²SCAN": {"100 °C": "99%", "400 °C": "89%"}}, {"site": "O 127 (In2Zn)", "hydrogen": [{"nearest_O_Å": 1.007, "next_O_Å": 1.67, "between_those_O_Å": 2.66, "nearest_O's_metals": "Zn at 2.00 Å (4 O), In at 2.20 Å (6 O), In at 2.30 Å (6 O)", "Bader_charge_e": 0.62}], "film's_change": {"furthest_move": "O by 0.34 Å"}, "over_the_lowest_eV": {"r²SCAN": 0.14, "HSE06": 0.13, "DD-PBE0": 0.13, "HISS": 0.16, "HSE06, relaxed": 0.13}, "share_of_the_defect's_time_in_r²SCAN": {"100 °C": "1%", "400 °C": "6%"}}], "lowest_way_across_in_r²SCAN": {"steps": 29, "sites": "O 156 (In3), O 116 (In3Zn), O 167 (In3Zn), O 139 (In3), O 84 (In3), O 121 (In2Zn2), O 149 (In2Zn2), O 76 (In2Zn), O 141 (In3Zn), O 157 (In4), O 132 (In3Zn), O 127 (In2Zn), O 98 (In2Zn), O 147 (In3Zn), O 158 (In3Zn), O 123 (In3), O 124 (In4), O 156 (In3)"}, "limiting_steps": [{"step": "the proton moves to another O", "top": "a saddle", "sites": ["In3", "In4"], "H_moves_Å": 3.35, "film's_change": {"furthest_move": "O by 0.62 Å", "move_over_0.5_Å": "1 O", "bonds_broken": "1 In–O and 1 Zn–O", "bonds_made": "1 In–O"}, "hydrogen": [{"nearest_O_Å": 1.216, "next_O_Å": 1.27, "between_those_O_Å": 2.43, "nearest_O's_metals": "In at 2.11 Å (6 O), In at 2.20 Å (6 O), In at 2.44 Å (6 O)", "Bader_charge_e": 0.59}], "atoms_within_3.5_Å_of_the_moving_H_xyz": "H 0.00 0.00 0.00; O 0.95 0.60 -0.45; O -1.05 -0.71 -0.04; In -0.70 0.57 -1.91; In 2.37 -0.36 0.78; O 0.99 -1.33 2.10; In -0.04 -2.69 0.22; O -1.19 2.45 -0.97; O 1.99 -2.11 -0.39; O -1.58 0.64 2.58; O 0.21 -1.08 -2.99; In -3.25 -0.52 -0.09; In -2.18 2.17 1.38; In 0.26 0.05 3.48; O -2.63 -0.41 -2.27", "imaginary_wavenumber_cm⁻¹": 1180, "over_the_lowest_site_eV": {"r²SCAN": 1.51, "HSE06": 1.57, "DD-PBE0": 1.57, "HISS": 1.67, "HSE06, relaxed": 1.57}, "prefactor_from_r²SCAN's_lowest_site_THz": {"100 °C": 2300.0, "200 °C": 690.0, "300 °C": 360.0, "400 °C": 230.0}, "share_of_the_network's_resistance_in_r²SCAN": {"100 °C": "28%", "400 °C": "18%"}}, {"step": "the proton moves to another O", "top": "a saddle", "sites": ["In4", "In4"], "H_moves_Å": 1.76, "film's_change": {"furthest_move": "O by 0.57 Å", "move_over_0.5_Å": "2 O", "bonds_made": "2 In–O"}, "hydrogen": [{"nearest_O_Å": 1.139, "next_O_Å": 1.36, "between_those_O_Å": 2.47, "nearest_O's_metals": "In at 2.24 Å (6 O), In at 2.27 Å (6 O), In at 2.29 Å (6 O), In at 2.36 Å (6 O)", "Bader_charge_e": 0.6}], "atoms_within_3.5_Å_of_the_moving_H_xyz": "H 0.00 0.00 0.00; O -1.13 0.11 -0.01; O 1.33 0.28 -0.11; In -0.14 1.62 -1.54; O 0.33 -1.95 1.62; In 1.74 -0.43 1.97; In -1.29 1.78 1.51; O 0.23 0.80 2.57; In -1.86 -1.64 1.18; In 1.89 -0.85 -1.80; O 0.20 2.79 0.23; O 0.17 -0.02 -2.83; In -3.03 -0.04 -1.28; O 1.40 -2.79 -1.45; O -2.17 1.87 -2.01", "over_the_lowest_site_eV": {"r²SCAN": 1.46, "HSE06": 1.42, "DD-PBE0": 1.42, "HISS": 1.44, "HSE06, relaxed": 1.37}, "share_of_the_network's_resistance_in_r²SCAN": {"100 °C": "14%", "400 °C": "8%"}}, {"step": "the proton turns on its O", "top": "a saddle", "sites": ["In4"], "H_moves_Å": 2.48, "film's_change": {"furthest_move": "O by 0.50 Å"}, "hydrogen": [{"nearest_O_Å": 0.963, "next_O_Å": 2.71, "between_those_O_Å": 3.08, "nearest_O's_metals": "In at 2.12 Å (6 O), In at 2.21 Å (6 O)", "Bader_charge_e": 0.53}], "atoms_within_3.5_Å_of_the_moving_H_xyz": "H 0.00 0.00 0.00; O 0.03 -0.18 0.95; In 1.28 1.40 1.62; In -2.12 -0.05 -1.55; O -2.12 1.68 -0.25; O 1.74 -1.14 -1.79; In -1.62 -1.43 1.71; O -0.62 1.03 -2.53; O 2.52 1.32 -0.29; In 1.58 0.90 -2.32; In 0.33 -2.65 -1.38; O -2.97 -1.18 0.03; O -0.94 -3.07 0.24; O -1.53 -2.02 -2.26; O 0.70 3.23 0.81", "imaginary_wavenumber_cm⁻¹": 434, "over_the_lowest_site_eV": {"r²SCAN": 1.37, "HSE06": 1.32, "DD-PBE0": 1.32, "HISS": 1.26, "HSE06, relaxed": 1.31}, "prefactor_from_r²SCAN's_lowest_site_THz": {"100 °C": 21.0, "200 °C": 22.0, "300 °C": 24.0, "400 °C": 26.0}, "share_of_the_network's_resistance_in_r²SCAN": {"100 °C": "10%", "400 °C": "7%"}}, {"step": "the proton turns on its O", "top": "a saddle", "sites": ["In3"], "H_moves_Å": 1.61, "film's_change": {"furthest_move": "In by 0.77 Å", "move_over_0.5_Å": "1 In and 2 O", "bonds_broken": "1 In–O", "bonds_made": "1 In–O"}, "hydrogen": [{"nearest_O_Å": 0.977, "next_O_Å": 1.85, "between_those_O_Å": 2.81, "nearest_O's_metals": "In at 2.06 Å (5 O), In at 2.18 Å (5 O)", "Bader_charge_e": 0.57}], "atoms_within_3.5_Å_of_the_moving_H_xyz": "H 0.00 0.00 0.00; O 0.35 0.84 0.36; O -0.29 -1.59 -0.90; In -0.29 -1.90 1.19; In 0.17 1.82 -1.44; O -2.06 0.95 -1.25; O 0.43 -0.65 2.69; In 0.03 1.50 2.41; In -1.44 -0.75 -2.60; O -2.43 -1.74 0.87; O 0.02 0.74 -3.21; Zn 2.32 -0.53 2.51", "imaginary_wavenumber_cm⁻¹": 136, "over_the_lowest_site_eV": {"r²SCAN": 1.37, "HSE06": 1.29, "DD-PBE0": 1.3, "HISS": 1.26, "HSE06, relaxed": 1.28}, "prefactor_from_r²SCAN's_lowest_site_THz": {"100 °C": 17.0, "200 °C": 19.0, "300 °C": 20.0, "400 °C": 21.0}, "share_of_the_network's_resistance_in_r²SCAN": {"100 °C": "5%", "400 °C": "3%"}, "sets_the_barrier_in": ["r²SCAN"]}, {"step": "the proton turns on its O", "top": "a saddle", "sites": ["In3"], "H_moves_Å": 3.03, "film's_change": {"furthest_move": "O by 1.11 Å", "move_over_0.5_Å": "1 O"}, "hydrogen": [{"nearest_O_Å": 0.973, "next_O_Å": 1.99, "between_those_O_Å": 2.73, "nearest_O's_metals": "In at 2.10 Å (6 O), In at 2.11 Å (5 O), In at 2.44 Å (6 O)", "Bader_charge_e": 0.57}], "atoms_within_3.5_Å_of_the_moving_H_xyz": "H 0.00 0.00 0.00; O 0.77 -0.55 -0.22; O -0.17 1.89 0.60; O -1.88 -0.67 -0.70; In 1.48 1.40 -0.62; In -0.46 -2.19 0.24; In -2.18 0.58 1.03; O -0.09 1.54 -2.14; O -1.33 -1.01 2.18; Zn -1.51 0.07 -2.54; O 1.44 0.66 2.85; O 3.23 0.54 0.38; O 1.56 -2.99 0.12; In 3.00 -1.53 -0.25; In -1.14 3.06 -0.99", "imaginary_wavenumber_cm⁻¹": 568, "over_the_lowest_site_eV": {"r²SCAN": 1.36, "HSE06": 1.36, "DD-PBE0": 1.36, "HISS": 1.37, "HSE06, relaxed": 1.37}, "prefactor_from_r²SCAN's_lowest_site_THz": {"100 °C": 61.0, "200 °C": 61.0, "300 °C": 62.0, "400 °C": 63.0}, "share_of_the_network's_resistance_in_r²SCAN": {"100 °C": "5%", "400 °C": "1%"}, "sets_the_barrier_in": ["HSE06", "DD-PBE0", "HSE06, relaxed"]}, {"step": "the proton turns on its O", "top": "a saddle", "sites": ["In3"], "H_moves_Å": 2.29, "film's_change": {"furthest_move": "O by 0.33 Å"}, "hydrogen": [{"nearest_O_Å": 0.954, "next_O_Å": 2.18, "between_those_O_Å": 2.78, "nearest_O's_metals": "In at 2.07 Å (5 O), In at 2.17 Å (5 O)", "Bader_charge_e": 0.52}], "atoms_within_3.5_Å_of_the_moving_H_xyz": "H 0.00 0.00 0.00; O -0.05 -0.04 -0.95; O -1.54 1.06 1.12; In 0.22 0.46 2.13; O 2.02 -0.32 1.27; In -2.05 -0.46 -1.26; In 1.44 1.21 -1.92; Zn 2.19 -1.70 -0.14; O -1.19 -1.03 2.64; O 2.19 -0.91 -1.97; O 0.90 -3.02 0.58; O -1.76 -2.67 -1.08", "imaginary_wavenumber_cm⁻¹": 608, "over_the_lowest_site_eV": {"r²SCAN": 1.49, "HSE06": 1.43, "DD-PBE0": 1.44, "HISS": 1.41, "HSE06, relaxed": 1.42}, "prefactor_from_r²SCAN's_lowest_site_THz": {"100 °C": 23.0, "200 °C": 23.0, "300 °C": 24.0, "400 °C": 25.0}, "share_of_the_network's_resistance_in_r²SCAN": {"100 °C": "0%", "400 °C": "1%"}, "sets_the_barrier_in": ["HISS"]}], "long-range_barrier_eV": {"r²SCAN": 1.36, "HSE06": 1.36, "DD-PBE0": 1.36, "HISS": 1.41, "HSE06, relaxed": 1.37}, "its_range_across_methods": {"eV": 0.05, "percent_of_their_mean": 4}, "that_barrier_plus_the_lowest_site's_formation_energy_eV": {"r²SCAN": -0.41, "HSE06": -0.3, "DD-PBE0": -0.02, "HISS": 0.07, "HSE06, relaxed": -0.24}, "level_(+1/−1)_between_the_lowest_forms,_with_H⁻_alone_at_−1,_from_the_conduction_edge_eV": {"r²SCAN": 1.39, "HSE06": 1.28, "DD-PBE0": 1.0, "HISS": 0.91, "HSE06, relaxed": 1.23}, "that_level_with_the_lower_of_H⁻_and_a_hydroxyl_beside_two_trapped_electrons_eV": {"r²SCAN": 0.93, "HSE06": 0.77, "DD-PBE0": 0.49, "HISS": 0.44, "HSE06, relaxed": 0.72}, "methods_agree_on_that_one's_sign": true, "note_on_it": "In r²SCAN it rests on a shallow trap, whose electrons the band may take in a larger cell.", "diffusivity": {"100 °C": {"log10_of_D_in_cm²/s": {"r²SCAN": -18.4, "HSE06": -18.5, "DD-PBE0": -18.5, "HISS": -18.9, "HSE06, relaxed": -18.1}, "range_in_decades": 0.7, "log10_of_D_at_the_edge": "the same", "proton's_over_deuteron's_in_r²SCAN": 2.7}, "200 °C": {"log10_of_D_in_cm²/s": {"r²SCAN": -14.6, "HSE06": -14.7, "DD-PBE0": -14.7, "HISS": -15.0, "HSE06, relaxed": -14.4}, "range_in_decades": 0.5, "log10_of_D_at_the_edge": "the same", "proton's_over_deuteron's_in_r²SCAN": 2.0}, "300 °C": {"log10_of_D_in_cm²/s": {"r²SCAN": -12.1, "HSE06": -12.2, "DD-PBE0": -12.2, "HISS": -12.4, "HSE06, relaxed": -12.0}, "range_in_decades": 0.4, "log10_of_D_at_the_edge": "the same", "proton's_over_deuteron's_in_r²SCAN": 1.8}, "400 °C": {"log10_of_D_in_cm²/s": {"r²SCAN": -10.4, "HSE06": -10.4, "DD-PBE0": -10.4, "HISS": -10.6, "HSE06, relaxed": -10.3}, "range_in_decades": 0.3, "log10_of_D_at_the_edge": "the same", "proton's_over_deuteron's_in_r²SCAN": 1.6}}, "Arrhenius_fit_of_D": {"activation_energy_eV": {"r²SCAN": 1.34, "HSE06": 1.34, "DD-PBE0": 1.35, "HISS": 1.37, "HSE06, relaxed": 1.31}, "log10_of_D0_in_cm²/s": {"r²SCAN": -0.4, "HSE06": -0.3, "DD-PBE0": -0.3, "HISS": -0.4, "HSE06, relaxed": -0.5}}, "notes": ["The defect was undone at 60 minima of charge +1, and gains of up to 0.28 eV were added back at 11 of all 317.", "At 1 of these sites and saddles the modes failed, or didn't suit a minimum or a saddle, so the others' stand in.", "At 1 of the converged sites and tops the run in relaxed HSE06 failed or moved away, so the HSE06 single point stands in, plus the others' mean change on relaxing."], "run_times": ["rough r²SCAN relaxations of a search, in our DFT code, 56 runs (174 atoms): 43 to 249 s each on 4 vCPUs (AMD EPYC).", "rough r²SCAN searches for saddles, from guesses or nudged elastic bands, with their descents, in our DFT code, 120 runs (175 atoms): 703 to 4,131 s each on 4 vCPUs (AMD EPYC, Intel Xeon).", "rough r²SCAN searches for saddles, from guesses or nudged elastic bands, with their descents, in our DFT code, 18 runs (175 atoms): 69 to 1,026 s each on 8 vCPUs (AMD EPYC, Intel Xeon).", "rough r²SCAN relaxations of a search, in our DFT code, 10 runs (174 atoms): 37 to 185 s each on 8 vCPUs (AMD EPYC, Intel Xeon).", "r²SCAN relaxation and single point, in our DFT code, 4 runs (175 atoms): 12 to 19 s each on one H200.", "single points in HSE06, DD-PBE0, HISS, with the search for lower states, in our DFT code, 15 runs (175 atoms): 37 to 50 s each on one H200.", "HSE06 relaxation and single point, in our DFT code, 4 runs (175 atoms): 20 to 23 s each on one H200.", "the whole cell's rough r²SCAN force constants, by finite differences, in our DFT code, 15 runs (175 atoms): 131 to 161 s each on one H200.", "r²SCAN saddle search and single point, in our DFT code, 11 runs (175 atoms): 13 to 22 s each on one H200.", "HSE06 saddle search and single point, in our DFT code, 10 runs (175 atoms): 29 to 58 s each on one H200.", "the molecule H₂ in each method, in our DFT code (2 atoms): 63 s on one H200.", "r²SCAN saddle search and single point, in our DFT code, 4 runs (175 atoms): 380 to 584 s each on 8 vCPUs (AMD EPYC, Intel Xeon).", "single points in HSE06, DD-PBE0, HISS, with the search for lower states, in our DFT code, 4 runs (175 atoms): 39 to 50 s each on one H100.", "HSE06 saddle search and single point, in our DFT code, 4 runs (175 atoms): 37 to 45 s each on one H100.", "the whole cell's rough r²SCAN force constants, by finite differences, in our DFT code, 4 runs (175 atoms): 150 to 206 s each on one H100."]}